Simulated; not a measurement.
{"formula": "Ta5Ga3", "space_group": "I4/mcm", "property": "relaxed structure and formation energy", "method": {"name": "r²SCAN", "program": "dft", "known_error": "On alloys and other crystals with few anions or none in our tests, it missed measured formation enthalpies by 0.05 eV per atom and volumes by 1.5% on average. Its competing phases and elements may have used one too. Put on one zero, their energies agreed within 0.13 meV per atom in nine of ten, but about one magnetic run in fifty ended in another state."}, "notes": ["A learned potential took the relaxation's first steps, and DFT finished it. No distortion of lower symmetry was looked for, except any that an order of spins or orbitals brings, so the crystal may be unstable against one.", "The values with spin–orbit coupling rest on a further run, with no atom moved. All the others leave it out.", "The hull is built from a list of measured and predicted phases of these elements, in the same method. Most of those were relaxed by a learned potential and then loosely by DFT, which in a few left the potential's cell as it was.", "In our tests the cohesive energies of 22 transition metals missed by 0.4 eV per atom on average, and a compound carries its elements' errors in proportion.", "The states at the Fermi level are averaged over about 0.1 eV.", "A label such as Ta1 counts that element's sites, in the structure's order.", "The formation energy is relative to bcc Ta and α-Ga.", "The relaxed crystal is itself among the listed phases, one from the Materials Project."], "values": {"formation_energy_eV_per_atom": -0.325, "energy_above_hull_meV_per_atom": 18, "cohesive_energy_eV_per_atom": 6.36, "band_gap_eV": 0.0, "states_at_fermi_level_per_eV_per_atom": 0.52, "unenhanced_sommerfeld_coefficient_mJ_per_K2_per_mol_of_atoms": 1.24, "density_g_per_cm3": 13.9, "volume_Å3_per_atom": 16.63, "magnetic_order": "none", "formation_energy_with_spin_orbit_eV_per_atom": -0.333, "band_gap_with_spin_orbit_eV": 0.0, "states_at_fermi_level_with_spin_orbit_per_eV_per_atom": 0.54, "dimensions_of_bonding": 3, "is_polar": false, "nearest_neighbours_Å": {"Ga–Ga": 2.53, "Ta–Ga": 2.62}, "neighbours": {"Ta1": "6 Ga (4 at 2.62 and 2 at 2.96 Å) and 8 Ta at 3.11 Å", "Ta2": "5 Ga (1 at 2.67, 2 at 2.71 and 2 at 2.75 Å) and 10 Ta (6 at 2.79 to 3.13 and 4 at 3.55 Å)", "Ga1": "10 Ta (8 at 2.75 and 2 at 2.96 Å)", "Ga2": "1 Ga at 2.53 Å and 8 Ta (2 at 2.62, 2 at 2.67 and 4 at 2.71 Å)"}, "lowest_mixture_of_other_formulas": [{"formula": "Ta3Ga2", "space_group": "P4/mbm", "share_of_atoms": 0.625, "formation_energy_eV_per_atom": -0.364, "structure_is_from": "the Materials Project"}, {"formula": "Ta2Ga", "space_group": "I4/mcm", "share_of_atoms": 0.375, "formation_energy_eV_per_atom": -0.308, "structure_is_from": "OQMD"}], "energy_above_that_mixture_meV_per_atom": 18}, "measured": ["Measured: formation enthalpy -226.4 kJ/mol (powder, direct synthesis calorimetry at 1373 K).", "Measured: formation enthalpy -226.4 kJ/mol, or -0.2933 eV/atom (powder, direct synthesis calorimetry at 1373 K)."], "structure": {"cell": {"a": 6.708, "c": 11.825}, "sites": [["Ta", "4c", 0, 0, 0], ["Ta", "16l", 0.1626, 0.6626, 0.1551], ["Ga", "4a", 0, 0, 0.25], ["Ga", "8h", 0.3666, 0.8666, 0]], "relaxed_in": "r²SCAN", "before_relaxation": {"source": "a calculated one from the Materials Project", "space_group": "I4/mcm", "cell": {"a": 6.78, "c": 11.82}, "sites": [["Ta", "4c", 0, 0, 0], ["Ta", "16l", 0.1612, 0.6612, 0.1562], ["Ga", "4a", 0, 0, 0.25], ["Ga", "8h", 0.3662, 0.8662, 0]]}}, "notes_on_the_results": {"notes": ["Another structure of this formula, one from the Materials Project in space group I4/mcm too, lies 4 meV per atom below the crystal, which counts as a tie, and has nearly the same volume.", "No lower state came from starting with parallel spins."]}, "run_times": {"relaxation_and_ground_state": ["r²SCAN single point, 4 runs (16 atoms): from 10 s (147 k-points, light settings) to 22 s (147 k-points, spin-polarised, light settings) on 4 vCPUs (AMD EPYC), summing to 59 s.", "r²SCAN single point (16 atoms, 432 k-points): 10 s on 16 vCPUs (AMD EPYC).", "r²SCAN relaxation (16 atoms, 144 k-points, 5 steps): 8 s on 16 vCPUs (AMD EPYC).", "r²SCAN single point with band energies (16 atoms, 200 k-points, bands at 90 k-points): 15 s on 16 vCPUs (AMD EPYC).", "r²SCAN single point with density of states (16 atoms, 75 k-points, 600-point k-mesh for the density of states): 9 s on 16 vCPUs (AMD EPYC).", "r²SCAN+SOC single point with density of states (16 atoms, 75 k-points, 600-point k-mesh for the density of states): 22 s on 16 vCPUs (AMD EPYC).", "Together these used 21 vCPU-minutes."]}}